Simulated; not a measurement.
{"formula": "RuPt5", "space_group": "P4/mmm", "property": "Bader charges", "method": {"name": "r²SCAN, with Bader's analysis of the density", "program": "our DFT code", "known_error": "In our tests on over 100 crystals, our DFT code's and VASP's mean charges of an element differed by 0.01 e in the median, and by about 0.3 e at most, in perchlorates, where our DFT code's match a calculation with all the electrons."}, "notes": ["Sites are numbered by element in the order of the structure's list, and are given only where an element's atoms differ by 0.05 e or more.", "A Bader charge is not an oxidation state: in a salt it's usually smaller, and in an alloy it also counts how the atoms share the space.", "Our own script averages the atoms' charges, and gives any maximum of the density on a bond between two like atoms of a non-metal or metalloid to those atoms.", "Electrons between the atoms, as in an electride, count as an atom's unless the density has a maximum there.", "The values leave out spin–orbit coupling."], "values": {"mean_charges_e": {"Ru": 0.42, "Pt": -0.08}, "charges_of_unlike_sites_e": {"Pt1": -0.01, "Pt2": -0.04, "Pt3": -0.16}, "mean_basin_volumes_Å3": {"Ru": 12.9, "Pt": 15.4}}, "structure": {"cell": {"a": 2.754, "c": 11.849}, "sites": [["Ru", "1a", 0, 0, 0], ["Pt", "1d", 0.5, 0.5, 0.5], ["Pt", "2g", 0, 0, 0.3292], ["Pt", "2h", 0.5, 0.5, 0.1571]], "relaxed_in": "r²SCAN", "starting_structure": "a calculated one from the Alexandria database"}, "ground_state": {"method": "r²SCAN", "program": "our DFT code", "energy_above_hull_meV_per_atom": 6, "magnetic_order": "none"}, "run_times": {"this_property": ["Our DFT code, r²SCAN single point with Bader charges (6 atoms, 972 k-points): 20 s on 4 vCPUs (AMD EPYC)."]}}